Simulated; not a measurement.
{"formula": "LaCu3Ga2", "space_group": "P6_3/mmc", "property": "Bader charges", "method": {"name": "r²SCAN, with Bader's analysis of the density", "program": "our DFT code", "known_error": "In our tests on over 100 crystals, our DFT code's and VASP's mean charges of an element differed by 0.01 e in the median, and by about 0.3 e at most, in perchlorates, where our DFT code's match a calculation with all the electrons."}, "notes": ["Sites are numbered by element in the order of the structure's list, and are given only where an element's atoms differ by 0.05 e or more.", "A Bader charge is not an oxidation state: in a salt it's usually smaller, and in an alloy it also counts how the atoms share the space.", "Our own script averages the atoms' charges, and gives any maximum of the density on a bond between two like atoms of a non-metal or metalloid to those atoms.", "Electrons between the atoms, as in an electride, count as an atom's unless the density has a maximum there."], "caution": "The crystal's structure or ground state is in some doubt; see the notes after the results.", "structure": {"cell": {"a": 4.147, "c": 14.024}, "sites": [["La", "2b", 0, 0, 0.25], ["Cu", "2a", 0, 0, 0], ["Cu", "4f", "1/3", "2/3", 0.0736], ["Ga", "4f", "1/3", "2/3", 0.6023]], "relaxed_in": "r²SCAN", "starting_structure": "a calculated one from the Alexandria database"}, "values": {"mean_charges_e": {"La": 1.45, "Cu": -0.29, "Ga": -0.29}, "charges_of_unlike_sites_e": {"Cu1": -0.06, "Cu2": -0.41}, "mean_basin_volumes_Å3": {"La": 23.7, "Cu": 14.9, "Ga": 18.1}}, "ground_state": {"method": "r²SCAN", "program": "our DFT code", "energy_above_hull_meV_per_atom": 55, "magnetic_order": "none"}, "notes_on_the_results": {"notes": ["The remaining notes are on the crystal's structure and ground state.", "Another structure of this formula, one built by analogy with a form of CeCu₃Ga₂, in space group Cmmm, lies 41 meV per atom below the crystal."]}, "run_times": {"this_property": ["Our DFT code, r²SCAN single point with Bader charges (12 atoms, 576 k-points): 65 s on 4 vCPUs (Intel Xeon)."]}}